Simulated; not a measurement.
{"reaction": "SiEt2 → SiEt + Et", "what": "Loss of Et from diethylsilicon as a radical, in the gas", "ligands": {"Et": "ethyl"}, "about": "Each species is calculated as one uncharged molecule in vacuum, in its lowest form found, whatever its form in a real solid, liquid or vapour. Molecules are chosen to fill series, and some have never been made.", "series": ["Loss of Et from MEt2 as a radical, in the gas", "Loss of X from SiX2 as a radical, in the gas", "Loss of Et from SiEtₙ as a radical, in the gas"], "method": {"program": "The DFT code, in Gaussian basis sets, with all electrons and scalar relativity (X2C).", "structures": "Shapes, conformers and spins were searched with the learned potential OrbMol-v2. The lowest few of each spin were then relaxed in PBE0-D3(BJ), which also gave the harmonic vibrations. That used x2c-TZVPPall on C and H, and the energies' basis on other atoms.", "energies": "Single points on those structures, each with a search for lower electronic states, in x2c-TZVPPall (quadruple zeta from K on) with added diffuse functions, and with no counterpoise correction. Open shells are unrestricted, and so is a singlet where that lowers it. Each species has the spin that is lowest in ωB97M-V, which is the main method. ωB97M(2) is a double hybrid.", "CCSD(T)": "On restricted Hartree–Fock orbitals, in x2c-TZVPPall, plus MP2's change on going to x2c-QZVPPall with added diffuse functions. Hf to Hg instead have cc-pwCVTZ-PP and cc-pwCVQZ-PP, with core potentials. The valence is correlated, with any shells just under it, and the rest is frozen. It isn't extrapolated to a complete basis.", "thermal_terms": "An ideal gas at 1 bar, of rigid rotors with PBE0-D3(BJ)'s unscaled harmonic vibrations. The entropy of modes under about 100 cm⁻¹ is damped by Grimme's formula. Only one conformer counts, so entropies and free energies of floppy molecules are rough. All the methods share these terms, and the spin–orbit shift.", "charges_and_bond_orders": "Intrinsic charges and spin populations come from the DFT code's own form of intrinsic atomic orbitals, and bond orders are Wiberg–Mayer indices in similar orbitals.", "spin_orbit_coupling": "Only degenerate radicals' first-order lowering is counted, from their PBE0 orbitals, or for a free atom from the DFT code's built-in PBE atom."}, "check_against_measurements": "On 36 measured main-group bond enthalpies (nearly all to H, halogens or alkyls, and none of them to Ga or In), ωB97M-V is off by a mean of 10 kJ/mol (3.1%), and passes the marks that were set beforehand. Its changes between like molecules are 18% off, and 40 of the 40 clear ones have the right sign. The other methods' mean errors are PBE0-D3(BJ) 4.7% on 39, r²SCAN-D4 5.4% on 39, ωB97M(2) 3.3%, CCSD(T) 3.3% on 38. Cases that the two ωB97M functionals were probably fitted to don't count for those.", "check_of_the_search": "Of 139 random reactions that were searched again, with 2.5 times the effort and other random starts, 0 of 263 species and 2 of 32 saddles came out over 4 kJ/mol lower. The largest fall in a barrier was 41 kJ/mol (13%). The reaction enthalpies moved by a mean of 0.1 kJ/mol (0.04%). That leaves out 1 whose repeat hadn't ended.", "products_less_reactants": {"enthalpy_at_298_K_kJ_per_mol": {"ωB97M-V": 299.4, "PBE0-D3(BJ)": 281.9, "r²SCAN-D4": 267.1, "ωB97M(2)": 299.4, "CCSD(T)": 291.4}, "agreement": "The 5 values agree on its sign. They span 32 kJ/mol, or 11% of ωB97M-V's.", "its_parts_kJ_per_mol": {"ωB97M-V electronic energy": 312.0, "spin–orbit shift": 0.0, "PBE0-D3(BJ) zero-point energy": -16.0, "heating to 298 K": 3.4}, "PBE0-D3(BJ)_entropy_at_298_K_J_per_mol_K": 184, "ωB97M-V_Gibbs_energy_at_1_bar_kJ_per_mol": {"298 K": 244, "500 K": 206, "700 K": 167}, "D3(BJ)_dispersion's_part_of_PBE0's_value_kJ_per_mol": 8.9}, "the_broken_bond_in_PBE0-D3(BJ)": {"ligand": "Et", "distances_Å": {"Si–C": 1.899}, "bond_order": 0.96, "relaxed_force_constant_N_per_m": 236, "ligand's_intrinsic_charge_e": -0.28, "ligand's_Bader_charge_e": -0.71, "electronic_energy_to_part_the_unrelaxed_fragments_kJ_per_mol": 331, "their_relaxation_afterwards_kJ_per_mol": {"the rest": 0, "the ligand": -37}}, "ceilings_on_the_rate": {"method": "A rough ceiling, as no path was searched: the equilibrium constant, times the rate at which the two products would rejoin if every collision of hard spheres 5 Å across did so, and at most kT/h. A barrier to rejoining, a change of spin or the need to line up makes the real rate lower, perhaps by powers of ten. It's the forward rate alone, in the high-pressure limit, so a small molecule at a reactor's pressure can be far slower, and a surface far faster. The rates aren't checked against measurements, and an error of 10 kJ/mol changes one 8-fold at 300 °C. The methods share their entropies, whose error can be tenfold too, and isn't in the spread.", "200 °C": {"log10_of_the_rate_per_s": {"ωB97M-V": -13.3, "PBE0-D3(BJ)": -11.4, "r²SCAN-D4": -9.8, "ωB97M(2)": -13.3, "CCSD(T)": -12.5}, "spread_across_methods_in_powers_of_ten": 3.6, "in_ωB97M-V": {"set_by": "the products' parting", "ΔH_kJ_per_mol": 299, "log10_of_the_prefactor_of_exp(−ΔH/RT)_per_s": 19.6}}, "300 °C": {"log10_of_the_rate_per_s": {"ωB97M-V": -7.6, "PBE0-D3(BJ)": -6.0, "r²SCAN-D4": -4.6, "ωB97M(2)": -7.6, "CCSD(T)": -6.8}, "spread_across_methods_in_powers_of_ten": 3.0, "in_ωB97M-V": {"set_by": "the products' parting", "ΔH_kJ_per_mol": 298, "log10_of_the_prefactor_of_exp(−ΔH/RT)_per_s": 19.6}}, "400 °C": {"log10_of_the_rate_per_s": {"ωB97M-V": -3.5, "PBE0-D3(BJ)": -2.2, "r²SCAN-D4": -1.0, "ωB97M(2)": -3.5, "CCSD(T)": -2.9}, "spread_across_methods_in_powers_of_ten": 2.5, "in_ωB97M-V": {"set_by": "the products' parting", "ΔH_kJ_per_mol": 297, "log10_of_the_prefactor_of_exp(−ΔH/RT)_per_s": 19.5}}}, "species": [{"species": "SiEt2", "name": "diethylsilicon", "formula": "C4H10Si", "spin": "singlet", "spins_tried": ["singlet", "triplet"], "starts_relaxed": {"by the learned potential": 38, "by DFT, until clearly higher": 5}, "in_PBE0-D3(BJ)": {"bonds_to_the_centre": [{"ligand": "Et", "count": 2, "distances_Å": {"Si–C": 1.899}, "bond_order": 0.96, "relaxed_force_constant_N_per_m": 236, "ligand's_intrinsic_charge_e": -0.28}], "angles_degrees": {"C–Si–C": [98]}, "centre's_charge_e": {"intrinsic": 0.56, "Bader": 1.41}, "dipole_moment_D": 1.48, "highest_filled_level_eV": -5.88, "orbital_gap_eV": 3.79, "zero_point_energy_kJ_per_mol": 337.6, "entropy_at_298_K_J_per_mol_K": 360, "strongest_harmonic_infrared_bands_[cm⁻¹,km/mol]": [[621, 48], [666, 52], [2966, 39], [3040, 105], [3110, 102]], "atoms_Å": "Si 0.000 0.000 0.000; C 2.364 -1.397 -0.983; C 1.811 -0.040 -0.570; H 1.718 -1.883 -1.717; H 3.362 -1.320 -1.420; H 2.434 -2.072 -0.126; H 1.795 0.644 -1.436; H 2.461 0.457 0.160; C -1.343 2.335 1.117; C 0.014 1.721 0.803; H -1.255 3.262 1.689; H -1.892 2.568 0.202; H -1.966 1.648 1.695; H 0.648 2.410 0.233; H 0.575 1.539 1.737"}}, {"species": "SiEt", "name": "ethylsilicon", "formula": "C2H5Si", "spin": "doublet", "⟨S²⟩_in_ωB97M-V": 0.752, "spins_tried": ["doublet", "quartet"], "starts_relaxed": {"by the learned potential": 34, "by DFT, until clearly higher": 6}, "in_PBE0-D3(BJ)": {"bonds_to_the_centre": [{"ligand": "Et", "count": 1, "distances_Å": {"Si–C": 1.89}, "bond_order": 1.0, "relaxed_force_constant_N_per_m": 233, "ligand's_intrinsic_charge_e": -0.26}], "centre's_charge_e": {"intrinsic": 0.26, "Bader": 0.72}, "centre's_intrinsic_spin_population": 0.98, "dipole_moment_D": 1.31, "highest_filled_level_eV": -4.9, "orbital_gap_eV": 2.29, "zero_point_energy_kJ_per_mol": 165.8, "entropy_at_298_K_J_per_mol_K": 289, "strongest_harmonic_infrared_bands_[cm⁻¹,km/mol]": [[618, 38], [2943, 18], [3039, 50], [3107, 22], [3120, 22]], "atoms_Å": "Si 0.000 0.000 0.000; C -1.303 0.768 -2.534; C -0.055 0.182 -1.881; H -2.159 0.102 -2.411; H -1.574 1.725 -2.082; H -1.166 0.931 -3.606; H 0.814 0.848 -2.043; H 0.245 -0.759 -2.358"}}, {"species": "Et", "name": "ethyl radical", "formula": "C2H5", "smiles": "[CH2]C", "spin": "doublet", "⟨S²⟩_in_ωB97M-V": 0.753}], "run_times": ["search over shapes, conformers and spins, with the learned potential OrbMol-v2, 3 runs (7 to 15 atoms): 14 to 27 s each on 4 vCPUs (AMD EPYC, Intel Xeon).", "PBE0-D3(BJ) relaxations and vibrations, in the DFT code, 3 runs (7 to 15 atoms): 20 to 164 s each on 4 vCPUs (AMD EPYC).", "single points in four functionals, with PBE0's charges and bond orders, in the DFT code, 3 runs (7 to 15 atoms): 19 to 241 s each on 4 vCPUs (AMD EPYC).", "CCSD(T) in a triple-zeta basis, and MP2 in a quadruple-zeta one, in the DFT code (15 atoms): 47 s on 16 vCPUs (AMD EPYC).", "CCSD(T) in a triple-zeta basis, and MP2 in a quadruple-zeta one, in the DFT code (8 atoms): 48 s on 8 vCPUs (AMD EPYC).", "CCSD(T) in a triple-zeta basis, and MP2 in a quadruple-zeta one, in the DFT code (7 atoms): 9 s on 4 vCPUs (AMD EPYC).", "PBE0-D3(BJ) single points of the two unrelaxed fragments, in the DFT code (8 atoms): 10 s on 4 vCPUs (AMD EPYC)."]}